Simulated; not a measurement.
{"film": "amorphous In–Ga–Zn oxide (In:Ga:Zn = 4:2:3)", "defect": "an oxygen vacancy", "method": "Plane-wave PAW DFT in VASP 6.6.1, with the potentials In_d, Ga_d_GW, Zn, O and H, at 450 eV, in a periodic amorphous cell of about 72 metal atoms, made self-consistent at the one k-point (¼, ¼, ¼). Each run begins with a rough one in PBEsol, which in a charged cell gives a BRMIX warning, as it starts from neutral atoms. Every run is a single point at a structure that r²SCAN relaxed in our DFT code, in a cell that a learned potential had quenched. A defect's structure is a minimum from a search about one site. It needn't be the lowest there, nor its charge the stable one. The cell has one defect for about 100 O, and a uniform background cancels any charge. Its O are matched to the perfect film's by the least movement, which also names any vacant site, and a distance from the defect is from the nearest of that site and its H. r²SCAN and LAK are meta-GGAs, and HSE06 is a screened hybrid. A shift is a core electron's binding energy, as XPS sees it, less its element's mean in the perfect cell. An initial-state shift has no hole, and is that of the depth of r²SCAN's 1s level, for the metals too. A shift with the hole comes from the cost in total energy of taking an electron from one atom's O 1s, In 3d, Ga 2p or Zn 2p shell and out of the cell, while the valence electrons relax, without spin, and the atoms and the other core electrons are held. That cost less the 1s level's depth is set against its mean over eight O, or two atoms of that metal, drawn at random from the perfect cell, and the difference is added to the initial-state shift. A defect's cell is aligned with the perfect one on the levels of the half of the atoms that lie furthest from the defect. The atoms described are any hydroxyl's O, the nearest metal to any H on metal and, where electrons are trapped, the nearby metal or pair of metals whose spheres gain most s electrons in r²SCAN. Beside an H, those must also match the metals that hold the electrons in our DFT code. If that leaves no O or no metal, the most changed one is added, which is that within 4 Å whose 1s level the defect moves most, up or down. In, Ga and Zn count as bonded to O within 2.65, 2.35 and 2.5 Å, and to H within 2.45, 2.2 and 2.25, and H to O within 1.3.", "film's_making": "The film is modelled by 6 cubic, periodic and stoichiometric cells of 168 atoms, with no surface and no hydrogen of their own. A learned potential cooled each from a melt, at 10 K/ps from 1,900 to 700 K, at no pressure. 2 more of this film's cells were dropped for beginning to crystallise. r²SCAN relaxed the cells to zero pressure, though a cube keeps a shear stress of about 1 GPa, and aged them: it put a vacancy (neutral, and +2) or a proton at each O, or a hydride beside each metal atom, relaxed, undid that and relaxed again, and kept any form that was over 0.04 eV lower with no O–O or metal–metal bond. A wider search can still find lower ones. A sputtered or ALD film isn't made so, and its structure may differ.", "known_errors": "An initial-state shift can have the wrong sign beside a defect: in our first 450 or so defects, r²SCAN's hole added 0.4 to 1.0 eV at a hydroxyl, and took 0.3 to 1.0 eV from a metal with trapped electrons, 0.2 ± 0.1 from a hydride's metal and 0.1 ± 0.2 from an O beside a vacancy. Beside a charged defect that was alone, with no free carriers, the shifts would be roughly 0.2 eV higher for each positive charge and lower for each negative one, which can be 100% of them, and that isn't added. The few drawn atoms leave the zero of the shifts with a hole unsure by about 0.04 eV, or 8% of a shift of 0.5 eV. In five defects' cells, a cutoff of 600 eV or four k-points moved r²SCAN's shifts by at most 0.01 eV, or 2% of their mean size. Between gases, such shifts were within about 5% of those of PySCF with all electrons, though each metal had only two or three gases. No larger cell was tried, and no second code has repeated a film.", "lab_check": "Against hydroxyls' measured O 1s shifts in eight crystalline hydroxides and oxyhydroxides, r²SCAN's were 14% (0.16 eV) off on average, mostly too small, which passes our bar of 25%. LAK's and HSE06's were 12% off. In amorphous InGaZnO₄, ZnGa₂O₄ and ZnAl₂O₄, seven separations of O 1s from a metal's line, less the same in that metal's own oxide, were 92% (0.23 eV) off in r²SCAN, which misses that bar, though the sources themselves scatter by 0.1 to 0.3 eV. The shifts of metal–metal bonds in GaSe and InSe had the right sign and were 33% too small, but are too few for a test. No shift at a vacancy or a hydride was checked.", "series": "XPS shifts: oxygen vacancies in amorphous In–Ga–Zn oxide (In:Ga:Zn = 4:2:3)", "cell": {"name": "cell 2, site 78", "atoms_with_no_defect": "In32 Ga16 Zn24 O96", "side_Å": 12.93, "film's_density_g/cm³": 6.04}, "charge": "+2", "metals_about_the_vacant_site_in_the_perfect_film": "In2GaZn", "atoms_within_4_Å_of_the_defect_or_described_below,_by_their_numbers_in_this_cell,_xyz_in_Å": "the vacant site: 0.00 0.00 0.00; Zn 67: -1.00 -0.02 -1.73; O 156: 0.70 1.66 0.95; O 126: -2.10 0.71 -0.23; O 162: 1.80 -1.38 -0.06; In 11: -0.03 -2.18 0.63; In 4: -1.29 1.22 1.63; Ga 39: 0.73 2.25 -0.81; Ga 43: 2.09 -0.47 -1.65; O 115: 0.53 -0.78 -2.59; O 123: -0.59 1.92 -2.13; O 82: 2.16 1.41 -1.66; O 90: -0.54 -2.93 -1.24; O 99: -0.46 0.25 3.26; O 145: -1.75 -2.13 1.90; O 143: 0.98 -2.09 2.51; O 74: -2.57 -1.09 -2.33; In 1: 2.85 -1.69 1.74; In 31: -2.47 2.65 -1.20; O 88: -0.22 3.82 -0.36; In 8: 2.52 2.22 2.00; O 95: 3.49 0.30 1.93", "atoms": [{"line": "O 1s of atom 126", "is": "the most changed O within 4 Å", "neighbours_(and_how_many_O_each_metal_has)": "Zn at 2.00 Å (4 O), In at 2.09 Å (5 O), In at 2.20 Å (5 O), In at 2.45 Å (6 O)", "from_the_defect_Å": 2.23, "in_the_perfect_film": "In at 2.10 Å (6 O), In at 2.11 Å (6 O), In at 2.17 Å (6 O), Zn at 2.34 Å (5 O)", "moved_from_there_Å": 0.46, "initial-state_shift_in_r²SCAN_eV": 0.41, "of_which_the_change_from_the_perfect_film_eV": 0.95, "shift_with_the_hole_eV": {"r²SCAN": 0.14, "LAK": 0.17, "HSE06": 0.16}}, {"line": "Zn 2p of atom 67", "is": "the most changed metal within 4 Å", "neighbours": "O at 1.91, 1.99, 2.00 and 2.03 Å; nearest metal Zn at 2.76 Å", "from_the_defect_Å": 2.0, "in_the_perfect_film": "O at 1.96, 1.97, 2.02, 2.03 and 2.34 Å; nearest metal Zn at 2.74 Å", "moved_from_there_Å": 0.09, "initial-state_shift_in_r²SCAN_eV": 0.68, "of_which_the_change_from_the_perfect_film_eV": 0.9, "shift_with_the_hole_eV": {"r²SCAN": 0.46, "LAK": 0.47, "HSE06": 0.46}}], "other_atoms_within_4_Å": {"columns": "the atom (and its neighbours), its distance from the defect in Å, its initial-state shift in r²SCAN, and the change in that from the perfect film, in eV", "rows": ["O 156 (In2Ga, was In2Ga2) 2.04 0.13 0.23", "O 162 (In2Ga, was In2GaZn) 2.27 0.11 -0.18", "In 11 (5 O, was 6 O) 2.27 0.39 0.33", "In 4 (5 O, was 6 O) 2.41 0.05 0.12", "Ga 39 (4 O, was 5 O) 2.50 0.41 0.09", "Ga 43 (4 O) 2.70 -0.03 -0.09", "O 115 (InGaZn) 2.75 0.01 0.35", "O 123 (In2GaZn) 2.93 0.05 0.33", "O 82 (InGa2Zn, was Ga2Zn) 3.07 0.39 0.21", "O 90 (In4) 3.23 0.15 0.09", "O 99 (In2Zn2) 3.31 -0.31 0.15", "O 145 (In4) 3.35 0.29 0.15", "O 143 (In3Zn) 3.41 -0.36 -0.09", "O 74 (In2Zn2) 3.63 0.37 0.02", "In 1 (4 O, was 5 O) 3.74 0.63 -0.01", "In 31 (5 O, was 6 O) 3.82 -0.04 0.42", "O 88 (Ga2Zn, was InGa2Zn) 3.84 0.43 0.40", "In 8 (5 O) 3.91 0.25 0.15", "O 95 (In2Ga) 4.00 0.21 -0.01"]}, "initial-state_shifts_in_r²SCAN_of_the_cell's_95_O": {"mean_change_from_the_perfect_film_of_the_13_within_4_Å_eV": 0.2, "greatest_eV": {"here": 0.89, "at_the_same_sites_in_the_perfect_film": 0.83}, "number_over_+0.8_eV": {"here": 3, "at_the_same_sites_in_the_perfect_film": 1}}, "rough_addition_to_the_shifts_beside_the_defect_if_it_were_alone,_with_no_background_or_free_carriers,_as_a_point_charge_in_the_film's_calculated_static_permittivity_eV": 0.39, "mean_seconds_for_one_hole_on_16_vCPUs,_with_the_last_two_starting_from_r²SCAN's_orbitals": {"the start in PBEsol": 291, "r²SCAN": 548, "LAK": 610, "HSE06": 3002}, "run_times": ["r²SCAN ground state, with core levels and field gradients, in VASP, 2 runs (167 to 168 atoms): 508 to 645 s each on 16 vCPUs (Intel Xeon).", "single points with a core hole in r²SCAN, then LAK, then HSE06, in VASP, 2 runs (167 atoms): 3,800 to 5,103 s each on 16 vCPUs (AMD EPYC, Intel Xeon).", "LAK ground state, with core levels and field gradients, in VASP (167 atoms): 813 s on 16 vCPUs (AMD EPYC).", "HSE06 ground state, with core levels and field gradients, in VASP (167 atoms): 5,772 s on 16 vCPUs (AMD EPYC)."]}